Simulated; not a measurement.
{"series": "Ions by the loss of Me from GeH₃₋ₙMeₙ, in the gas", "what_changes": "the number of H ligands that Me replaces, n", "about": "These values are gathered from the members' own records, and the series may have further members that aren't given here. A pair of members is compared in the methods that have both. The methods disagree on it if two put it in opposite orders, each by more than any stated margin, and it's otherwise too close to tell if one is within that margin. Signs are counted likewise. A percentage is null where the mean size is within the margin. Agreement between methods doesn't show that they're right.", "quantities": [{"quantity": "the threshold at 0 K of dissociative attachment, with the electron on what is lost, in eV", "methods_and_checks": ["A threshold is the least energy that an electron has to bring for the parts at rest, with no barrier or resonance calculated, and a negative one means that the step gives out energy. Single points in PySCF, in a triple-zeta basis with diffuse functions (quadruple zeta for CCSD(T)), on ωB97X-D3(BJ) structures, with a shared spin–orbit shift and, unless the value is vertical, zero-point energy. A member may never have been made. Each ion has the lowest form that any start reached. Other isomers weren't searched for, and may lie lower. Thresholds of attachment aren't checked against measurements."], "members": [{"member": "e⁻ + GeH2Me → GeH2 + CH3⁻", "ωB97M-V": 2.04, "PBE0-D3(BJ)": 2.3, "r²SCAN-D4": 2.32, "B2GP-PLYP-D3(BJ)": 2.2, "CCSD(T)": 2.09}, {"member": "e⁻ + GeHMe2 → GeHMe + CH3⁻", "ωB97M-V": 2.02, "PBE0-D3(BJ)": 2.26, "r²SCAN-D4": 2.26, "B2GP-PLYP-D3(BJ)": 2.17, "CCSD(T)": 2.06}, {"member": "e⁻ + GeMe3 → GeMe2 + CH3⁻", "note": "GeMe2 keeps 1 imaginary mode, of up to 65i cm⁻¹, which pushing the atoms that way didn't remove.", "ωB97M-V": 1.95, "PBE0-D3(BJ)": 2.2, "r²SCAN-D4": 2.19, "B2GP-PLYP-D3(BJ)": 2.1, "CCSD(T)": 2.0}], "agreement": {"margin": 0.05, "all methods": {"on_each_member's_sign": {"agree": 3, "disagree": 0}, "on_each_pair's_order": {"agree": 2, "disagree": 0, "too_close_to_tell": 1}}, "PBE0-D3(BJ) against ωB97M-V": {"on_each_member's_sign": {"agree": 3, "disagree": 0}, "on_each_pair's_order": {"agree": 2, "disagree": 0, "too_close_to_tell": 1}, "mean_difference": 0.25, "mean_absolute_difference_as_percent_of_the_mean_size": 12.5, "mean_absolute_difference_in_changes_between_members_as_percent_of_their_mean_size": 22.2}, "r²SCAN-D4 against ωB97M-V": {"on_each_member's_sign": {"agree": 3, "disagree": 0}, "on_each_pair's_order": {"agree": 2, "disagree": 0, "too_close_to_tell": 1}, "mean_difference": 0.253, "mean_absolute_difference_as_percent_of_the_mean_size": 12.6, "mean_absolute_difference_in_changes_between_members_as_percent_of_their_mean_size": 44.4}, "B2GP-PLYP-D3(BJ) against ωB97M-V": {"on_each_member's_sign": {"agree": 3, "disagree": 0}, "on_each_pair's_order": {"agree": 2, "disagree": 0, "too_close_to_tell": 1}, "mean_difference": 0.153, "mean_absolute_difference_as_percent_of_the_mean_size": 7.7, "mean_absolute_difference_in_changes_between_members_as_percent_of_their_mean_size": 11.1}, "CCSD(T) against ωB97M-V": {"on_each_member's_sign": {"agree": 3, "disagree": 0}, "on_each_pair's_order": {"agree": 2, "disagree": 0, "too_close_to_tell": 1}, "mean_difference": 0.0467, "mean_absolute_difference_as_percent_of_the_mean_size": 2.3, "mean_absolute_difference_in_changes_between_members_as_percent_of_their_mean_size": 11.1}}}, {"quantity": "the threshold at 0 K of dissociative ionisation, in eV", "methods_and_checks": ["A threshold is the least energy that an electron has to bring for the parts at rest, with no barrier or resonance calculated, and a negative one means that the step gives out energy. Single points in PySCF, in a triple-zeta basis with diffuse functions (quadruple zeta for CCSD(T)), on ωB97X-D3(BJ) structures, with a shared spin–orbit shift and, unless the value is vertical, zero-point energy. A member may never have been made. Each ion has the lowest form that any start reached. Other isomers weren't searched for, and may lie lower. The check that follows covers only the members that are marked as within it. On 16 measured thresholds of dissociative ionisation (of halomethanes, three hydrides and three carbonyls), ωB97M-V is off by a mean of 0.25 eV (2.1%), which passes the limit of 3% that was set beforehand, as do its trends."], "members": [{"member": "e⁻ + GeH2Me → GeH2⁺ (as loosely held pieces) + CH3 + 2 e⁻", "note": "GeH2⁺ has 2 stretched or broken Ge–H bonds (2.19 Å) and 1 new H–H contact at a bonding distance (0.77 Å). Without the long bonds, its pieces are Ge (Hirshfeld charge +0.82) and H2 (Hirshfeld charge +0.18). So this value isn't comparable with an intact ion's.", "ωB97M-V": 10.83, "PBE0-D3(BJ)": 11.03, "r²SCAN-D4": 11.09, "B2GP-PLYP-D3(BJ)": 10.9, "CCSD(T)": 11.03}, {"member": "e⁻ + GeHMe2 → GeHMe⁺ (rearranged) + CH3 + 2 e⁻", "note": "GeHMe⁺ has 1 stretched or broken Ge–H bond (2.23 Å) and 1 new C–H contact at a bonding distance (1.11 Å). So this value isn't comparable with an intact ion's.", "ωB97M-V": 10.21, "PBE0-D3(BJ)": 10.36, "r²SCAN-D4": 10.41, "B2GP-PLYP-D3(BJ)": 10.3, "CCSD(T)": 10.43}, {"member": "e⁻ + GeMe3 → GeMe2⁺ + CH3 + 2 e⁻", "ωB97M-V": 9.85, "PBE0-D3(BJ)": 9.86, "r²SCAN-D4": 9.78, "B2GP-PLYP-D3(BJ)": 9.85, "CCSD(T)": 10.01}], "agreement": {"margin": 0.05, "all methods": {"on_each_member's_sign": {"agree": 3, "disagree": 0}, "on_each_pair's_order": {"agree": 3, "disagree": 0}}, "PBE0-D3(BJ) against ωB97M-V": {"on_each_member's_sign": {"agree": 3, "disagree": 0}, "on_each_pair's_order": {"agree": 3, "disagree": 0}, "mean_difference": 0.12, "mean_absolute_difference_as_percent_of_the_mean_size": 1.2, "mean_absolute_difference_in_changes_between_members_as_percent_of_their_mean_size": 19.4}, "r²SCAN-D4 against ωB97M-V": {"on_each_member's_sign": {"agree": 3, "disagree": 0}, "on_each_pair's_order": {"agree": 3, "disagree": 0}, "mean_difference": 0.13, "mean_absolute_difference_as_percent_of_the_mean_size": 1.7, "mean_absolute_difference_in_changes_between_members_as_percent_of_their_mean_size": 33.7}, "B2GP-PLYP-D3(BJ) against ωB97M-V": {"on_each_member's_sign": {"agree": 3, "disagree": 0}, "on_each_pair's_order": {"agree": 3, "disagree": 0}, "mean_difference": 0.0533, "mean_absolute_difference_as_percent_of_the_mean_size": 0.5, "mean_absolute_difference_in_changes_between_members_as_percent_of_their_mean_size": 9.2}, "CCSD(T) against ωB97M-V": {"on_each_member's_sign": {"agree": 3, "disagree": 0}, "on_each_pair's_order": {"agree": 3, "disagree": 0}, "mean_difference": 0.193, "mean_absolute_difference_as_percent_of_the_mean_size": 1.9, "mean_absolute_difference_in_changes_between_members_as_percent_of_their_mean_size": 6.1}}}, {"quantity": "the threshold at 0 K of dissociative attachment, with the electron on what remains, in eV", "methods_and_checks": ["A threshold is the least energy that an electron has to bring for the parts at rest, with no barrier or resonance calculated, and a negative one means that the step gives out energy. Single points in PySCF, in a triple-zeta basis with diffuse functions (quadruple zeta for CCSD(T)), on ωB97X-D3(BJ) structures, with a shared spin–orbit shift and, unless the value is vertical, zero-point energy. A member may never have been made. Each ion has the lowest form that any start reached. Other isomers weren't searched for, and may lie lower. Thresholds of attachment aren't checked against measurements."], "members": [{"member": "e⁻ + GeH2Me → GeH2⁻ + CH3", "ωB97M-V": 1.08, "PBE0-D3(BJ)": 1.07, "r²SCAN-D4": 0.89, "B2GP-PLYP-D3(BJ)": 1.13, "CCSD(T)": 1.08}, {"member": "e⁻ + GeHMe2 → GeHMe⁻ + CH3", "ωB97M-V": 1.37, "PBE0-D3(BJ)": 1.36, "r²SCAN-D4": 1.18, "B2GP-PLYP-D3(BJ)": 1.39, "CCSD(T)": 1.35}, {"member": "e⁻ + GeMe3 → GeMe2⁻ + CH3", "ωB97M-V": 1.54, "PBE0-D3(BJ)": 1.55, "r²SCAN-D4": 1.37, "B2GP-PLYP-D3(BJ)": 1.55, "CCSD(T)": 1.52}], "agreement": {"margin": 0.05, "all methods": {"on_each_member's_sign": {"agree": 3, "disagree": 0}, "on_each_pair's_order": {"agree": 3, "disagree": 0}}, "PBE0-D3(BJ) against ωB97M-V": {"on_each_member's_sign": {"agree": 3, "disagree": 0}, "on_each_pair's_order": {"agree": 3, "disagree": 0}, "mean_difference": -0.00333, "mean_absolute_difference_as_percent_of_the_mean_size": 0.8, "mean_absolute_difference_in_changes_between_members_as_percent_of_their_mean_size": 4.3}, "r²SCAN-D4 against ωB97M-V": {"on_each_member's_sign": {"agree": 3, "disagree": 0}, "on_each_pair's_order": {"agree": 3, "disagree": 0}, "mean_difference": -0.183, "mean_absolute_difference_as_percent_of_the_mean_size": 13.8, "mean_absolute_difference_in_changes_between_members_as_percent_of_their_mean_size": 4.3}, "B2GP-PLYP-D3(BJ) against ωB97M-V": {"on_each_member's_sign": {"agree": 3, "disagree": 0}, "on_each_pair's_order": {"agree": 3, "disagree": 0}, "mean_difference": 0.0267, "mean_absolute_difference_as_percent_of_the_mean_size": 2.0, "mean_absolute_difference_in_changes_between_members_as_percent_of_their_mean_size": 8.7}, "CCSD(T) against ωB97M-V": {"on_each_member's_sign": {"agree": 3, "disagree": 0}, "on_each_pair's_order": {"agree": 3, "disagree": 0}, "mean_difference": -0.0133, "mean_absolute_difference_as_percent_of_the_mean_size": 1.0, "mean_absolute_difference_in_changes_between_members_as_percent_of_their_mean_size": 4.3}}}]}